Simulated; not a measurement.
{"formula": "Co2Ta9S6", "space_group": "P-62m", "property": "Bader charges", "method": {"name": "r²SCAN, with Bader's analysis of the density", "program": "our DFT code", "known_error": "In our tests on over 100 crystals, our DFT code's and VASP's mean charges of an element differed by 0.01 e in the median, and by about 0.3 e at most, in perchlorates, where our DFT code's match a calculation with all the electrons."}, "notes": ["Sites are numbered by element in the order of the structure's list, and are given only where an element's atoms differ by 0.05 e or more.", "A Bader charge is not an oxidation state: in a salt it's usually smaller, and in an alloy it also counts how the atoms share the space.", "Our own script averages the atoms' charges, and gives any maximum of the density on a bond between two like atoms of a non-metal or metalloid to those atoms.", "Electrons between the atoms, as in an electride, count as an atom's unless the density has a maximum there.", "The values leave out spin–orbit coupling.", "The remaining notes are on the crystal's structure and ground state.", "A measured crystal that otherwise matches it is reported with a distortion to a lower symmetry, which the calculated one lacks.", "r²SCAN can give a metal moments that are too large, or that the real one lacks, and can choose the wrong order."], "caution": "The crystal's structure or ground state is in some doubt; see the notes after the results.", "values": {"mean_charges_e": {"Co": -1.44, "Ta": 1.1, "S": -1.17}, "charges_of_unlike_sites_e": {"Ta1": 0.95, "Ta2": 1.17}, "mean_basin_volumes_Å3": {"Co": 15.1, "Ta": 14.7, "S": 22.1}}, "structure": {"cell": {"a": 10.224, "c": 3.346}, "sites": [["Co", "2c", "1/3", "2/3", 0], ["Ta", "3f", 0.4556, 0, 0], ["Ta", "6k", 0.2002, 0.737, 0.5], ["S", "3f", 0.7037, 0, 0], ["S", "3g", 0.2728, 0, 0.5]], "relaxed_in": "r²SCAN", "starting_structure": "a calculated one from the Materials Project"}, "ground_state": {"method": "r²SCAN", "program": "our DFT code", "energy_above_hull_meV_per_atom": 0, "magnetic_order": "antiferromagnetic"}, "notes_on_the_results": {"notes": ["The basins leave out 3% of the cell, where the density is under 0.001 electrons per bohr³.", "The remaining notes are on the crystal's structure and ground state.", "In its magnetic order, a distortion shifts atoms by up to 0.01 Å, which is averaged out in the structure that is given."]}, "run_times": {"this_property": ["Our DFT code, r²SCAN single point with Bader charges (34 atoms, 160 k-points, spin-polarised): 2.1 min on 16 vCPUs (AMD EPYC)."]}}